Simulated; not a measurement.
{"formula": "AgBC4N4", "space_group": "P-43m", "property": "effective masses", "method": {"name": "r²SCAN without spin–orbit coupling or phonons, as the bare bands' conductivity masses, averaged over each edge's carriers at 300 K", "program": "The DFT code and BoltzTraP2 26.3.1"}, "notes": ["The distance to the next band is the least at one k-point, among the states within 0.1 eV of the edge.", "Spin–orbit coupling splits a degenerate valence top, and in our tests on nine cubic crystals made the holes' density-of-states mass 1.8 times lighter.", "Coordinates of k are in the reciprocal axes of the conventional cell.", "The remaining notes are on the crystal's structure and ground state.", "The gap in r²SCAN is typically 20 to 30% too narrow, by our tests."], "caution": "Some of these results are doubtful; see the notes after them.", "structure": {"cell": {"a": 5.743}, "sites": [["Ag", "1a", 0, 0, 0], ["B", "1b", 0.5, 0.5, 0.5], ["C", "4e", 0.3408, 0.3408, 0.3408], ["N", "4e", 0.2252, 0.2252, 0.2252]], "relaxed_in": "r²SCAN", "starting_structure": "a calculated one from the Materials Project"}, "values": {"electron_mass_mₑ": 4.3, "electron_density_of_states_mass_mₑ": 12, "effective_density_of_conduction_states_at_300_K_per_cm3": 9.9e+20, "conduction_bottom_at": "near k = (0.19, 0.19, 0.14)", "distance_to_the_next_conduction_band_eV": 0.0, "hole_mass_mₑ": 10, "hole_density_of_states_mass_mₑ": 26, "effective_density_of_valence_states_at_300_K_per_cm3": 3.3e+21, "valence_top_at": "M", "distance_to_the_next_valence_band_eV": 0.0}, "ground_state": {"method": "r²SCAN", "program": "dft", "energy_above_hull_meV_per_atom": 585, "magnetic_order": "none"}, "notes_on_the_results": {"notes": ["Two bands meet at the valence top."], "on_the_method": {"known_error": "We have no test on bands as narrow as its electrons' and holes', whose masses depend strongly on the functional, and whose real carriers often hop as small polarons."}}, "run_times": {"this_property": ["r²SCAN single point with band energies, 3 runs (10 atoms, 54 k-points): from 3 s (bands at 1 k-point) to 7 s (bands at 40 k-points) on 4 vCPUs (AMD EPYC), summing to 15 s.", "r²SCAN single point with band energies, 3 runs (10 atoms, 54 k-points): from 6 s (bands at 132 k-points) to 13 s (bands at 320 k-points) on 16 vCPUs (AMD EPYC), summing to 30 s.", "BoltzTraP2, band interpolation and Boltzmann transport (10 atoms, 7 bands, 152 irreducible k-points): 7 s on 4 vCPUs (AMD EPYC).", "Together these used 9.5 vCPU-minutes."]}}